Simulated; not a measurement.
{"reaction": "La(dmae)3 → La(dmae)2 + dmae", "what": "Loss of dmae from tris(2-dimethylaminoethoxo)lanthanum as a radical, in the gas", "ligands": {"dmae": "2-dimethylaminoethoxo"}, "about": "Each species is calculated as one uncharged molecule in vacuum, in its lowest form found, whatever its form in a real solid, liquid or vapour. Molecules are chosen to fill series, and some have never been made.", "series": ["Loss of dmae from M(dmae)3 as a radical, in the gas", "Loss of X from LaX3 as a radical, in the gas"], "method": {"program": "The DFT code, in Gaussian basis sets, with all electrons and scalar relativity (X2C).", "structures": "Shapes, conformers and spins were searched with the learned potential OrbMol-v2. The lowest few of each spin were then relaxed in PBE0-D3(BJ), which also gave the harmonic vibrations. That used x2c-TZVPPall on C and H, and the energies' basis on other atoms.", "energies": "Single points on those structures, each with a search for lower electronic states, in x2c-TZVPPall (quadruple zeta from K on) with added diffuse functions, and with no counterpoise correction. Open shells are unrestricted, and so is a singlet where that lowers it. Each species has the spin that is lowest in ωB97M-V, which is the main method. ωB97M(2) is a double hybrid. Its second-order term can fail badly for a partly filled d shell, above all in the first row.", "thermal_terms": "An ideal gas at 1 bar, of rigid rotors with PBE0-D3(BJ)'s unscaled harmonic vibrations. The entropy of modes under about 100 cm⁻¹ is damped by Grimme's formula. Only one conformer counts, so entropies and free energies of floppy molecules are rough. All the methods share these terms, and the spin–orbit shift.", "charges_and_bond_orders": "Intrinsic charges and spin populations come from the DFT code's own form of intrinsic atomic orbitals, and bond orders are Wiberg–Mayer indices in similar orbitals.", "spin_orbit_coupling": "Its shift is that of self-consistent two-component PBE0, in a triple-zeta basis with spin–orbit core potentials on heavy atoms. A light degenerate radical has its first-order lowering instead, and a free F, Cl or Br atom has its hydride's shift plus that lowering (an atom's from the DFT code's built-in PBE atom)."}, "check_against_measurements": "This reaction counts as unchecked, as the check had too few cases like it. On 30 measured transition metals' bond enthalpies (nearly all to F, Cl or methyl, and none of them to Zr or Hf), ωB97M-V is off by a mean of 18 kJ/mol (4.8%), and passes the marks that were set beforehand.", "check_of_the_search": "Of 139 random reactions that were searched again, with 2.5 times the effort and other random starts, 0 of 263 species and 2 of 32 saddles came out over 4 kJ/mol lower. The largest fall in a barrier was 41 kJ/mol (13%). The reaction enthalpies moved by a mean of 0.1 kJ/mol (0.04%). That leaves out 1 whose repeat hadn't ended.", "doubts": ["Some of these results are doubtful; see the notes after them."], "products_less_reactants": {"enthalpy_at_298_K_kJ_per_mol": {"ωB97M-V": 529.8, "PBE0-D3(BJ)": 486.3, "r²SCAN-D4": 469.4, "ωB97M(2)": 518.1}, "agreement": "The 4 values agree on its sign. They span 60 kJ/mol, or 11% of ωB97M-V's.", "its_parts_kJ_per_mol": {"ωB97M-V electronic energy": 538.4, "spin–orbit shift": -0.4, "PBE0-D3(BJ) zero-point energy": -7.9, "heating to 298 K": -0.3}, "PBE0-D3(BJ)_entropy_at_298_K_J_per_mol_K": 209, "ωB97M-V_Gibbs_energy_at_1_bar_kJ_per_mol": {"298 K": 468, "500 K": 422, "700 K": 378}, "D3(BJ)_dispersion's_part_of_PBE0's_value_kJ_per_mol": 29.4}, "the_broken_bond_in_PBE0-D3(BJ)": {"ligand": "dmae", "binds": "by 2 of its 2 possible donor atoms", "distances_Å": {"La–O": 2.248, "La–N": 2.829}, "sum_of_those_bonds'_orders": 0.98, "ligand's_intrinsic_charge_e": -0.41, "ligand's_Bader_charge_e": -0.73, "electronic_energy_to_part_the_unrelaxed_fragments_kJ_per_mol": 537, "their_relaxation_afterwards_kJ_per_mol": {"the rest": -11, "the ligand": -33}}, "ceilings_on_the_rate": {"method": "A rough ceiling, as no path was searched: the equilibrium constant, times the rate at which the two products would rejoin if every collision of hard spheres 5 Å across did so, and at most kT/h. A barrier to rejoining, a change of spin or the need to line up makes the real rate lower, perhaps by powers of ten. It's the forward rate alone, in the high-pressure limit, so a small molecule at a reactor's pressure can be far slower, and a surface far faster. The rates aren't checked against measurements, and an error of 10 kJ/mol changes one 8-fold at 300 °C. The methods share their entropies, whose error can be tenfold too, and isn't in the spread.", "200 °C": {"log10_of_the_rate_per_s": {"ωB97M-V": -37.6, "PBE0-D3(BJ)": -32.8, "r²SCAN-D4": -31.0, "ωB97M(2)": -36.3}, "spread_across_methods_in_powers_of_ten": 6.7, "in_ωB97M-V": {"set_by": "the products' parting", "ΔH_kJ_per_mol": 528, "log10_of_the_prefactor_of_exp(−ΔH/RT)_per_s": 20.7}}, "300 °C": {"log10_of_the_rate_per_s": {"ωB97M-V": -27.4, "PBE0-D3(BJ)": -23.4, "r²SCAN-D4": -21.9, "ωB97M(2)": -26.3}, "spread_across_methods_in_powers_of_ten": 5.5, "in_ωB97M-V": {"set_by": "the products' parting", "ΔH_kJ_per_mol": 527, "log10_of_the_prefactor_of_exp(−ΔH/RT)_per_s": 20.6}}, "400 °C": {"log10_of_the_rate_per_s": {"ωB97M-V": -20.2, "PBE0-D3(BJ)": -16.8, "r²SCAN-D4": -15.5, "ωB97M(2)": -19.3}, "spread_across_methods_in_powers_of_ten": 4.7, "in_ωB97M-V": {"set_by": "the products' parting", "ΔH_kJ_per_mol": 526, "log10_of_the_prefactor_of_exp(−ΔH/RT)_per_s": 20.6}}}, "species": [{"species": "La(dmae)3", "name": "tris(2-dimethylaminoethoxo)lanthanum", "formula": "C12H30LaN3O3", "spin": "singlet", "starts_relaxed": {"by the learned potential": 40, "by DFT, until clearly higher": 3}, "in_PBE0-D3(BJ)": {"bonds_to_the_centre": [{"ligand": "dmae", "count": 1, "binds": "by 2 of its 2 possible donor atoms", "distances_Å": {"La–O": 2.261, "La–N": 2.71}, "sum_of_those_bonds'_orders": 1.0, "ligand's_intrinsic_charge_e": -0.39}, {"ligand": "dmae", "count": 1, "binds": "by 2 of its 2 possible donor atoms", "distances_Å": {"La–O": 2.253, "La–N": 2.799}, "sum_of_those_bonds'_orders": 0.98, "ligand's_intrinsic_charge_e": -0.4}, {"ligand": "dmae", "count": 1, "binds": "by 2 of its 2 possible donor atoms", "distances_Å": {"La–O": 2.248, "La–N": 2.829}, "sum_of_those_bonds'_orders": 0.98, "ligand's_intrinsic_charge_e": -0.41}], "angles_degrees": {"N–La–N": [89, 123, 136], "N–La–O": [66, 67, 83, 88, 91, 92, 131, 148], "O–La–O": [115, 123]}, "centre's_charge_e": {"intrinsic": 1.19, "Bader": 2.16}, "dipole_moment_D": 2.86, "highest_filled_level_eV": -6.05, "orbital_gap_eV": 5.7, "zero_point_energy_kJ_per_mol": 1131.5, "entropy_at_298_K_J_per_mol_K": 700, "strongest_harmonic_infrared_bands_[cm⁻¹,km/mol]": [[395, 262], [1159, 641], [2929, 329], [2959, 431], [2985, 304]], "atoms_Å": "La 0.000 0.000 0.000; O 0.334 0.077 2.235; C 0.325 1.201 3.030; C -0.263 2.396 2.284; N 0.310 2.522 0.943; C -0.422 3.492 0.144; C 1.726 2.847 0.979; H 1.339 1.456 3.386; H -0.277 1.063 3.944; H -1.338 2.237 2.153; H -0.131 3.327 2.859; H 0.009 3.539 -0.857; H -0.381 4.498 0.587; H -1.462 3.179 0.052; H 2.272 2.086 1.536; H 2.116 2.871 -0.039; H 1.907 3.822 1.456; O -2.069 0.575 -0.682; C -3.247 -0.075 -0.404; C -3.036 -1.185 0.620; N -1.895 -2.041 0.274; C -2.115 -2.745 -0.977; C -1.625 -2.975 1.353; H -4.013 0.601 0.014; H -3.704 -0.500 -1.315; H -2.808 -0.736 1.592; H -3.950 -1.791 0.741; H -3.010 -3.383 -0.938; H -1.255 -3.379 -1.198; H -2.236 -2.032 -1.793; H -0.785 -3.618 1.085; H -1.362 -2.424 2.257; H -2.491 -3.619 1.566; O 1.637 0.317 -1.507; C 2.903 -0.218 -1.470; C 3.135 -1.011 -0.187; N 2.046 -1.952 0.091; C 1.946 -2.968 -0.940; C 2.238 -2.558 1.399; H 3.688 0.557 -1.510; H 3.094 -0.868 -2.341; H 4.103 -1.539 -0.224; H 3.176 -0.318 0.661; H 1.149 -3.669 -0.686; H 2.879 -3.541 -1.047; H 1.712 -2.509 -1.901; H 3.198 -3.091 1.465; H 1.438 -3.271 1.599; H 2.195 -1.784 2.166"}}, {"species": "La(dmae)2", "name": "bis(2-dimethylaminoethoxo)lanthanum", "formula": "C8H20LaN2O2", "spin": "doublet", "⟨S²⟩_in_ωB97M-V": 0.75, "starts_relaxed": {"by the learned potential": 32, "by DFT, until clearly higher": 3}, "in_PBE0-D3(BJ)": {"bonds_to_the_centre": [{"ligand": "dmae", "count": 2, "binds": "by 2 of its 2 possible donor atoms", "distances_Å": {"La–O": 2.183, "La–N": 2.706}, "sum_of_those_bonds'_orders": 1.18, "ligand's_intrinsic_charge_e": -0.31}], "angles_degrees": {"N–La–N": [134], "N–La–O": [67, 90, 91], "O–La–O": [122]}, "centre's_charge_e": {"intrinsic": 0.63, "Bader": 1.41}, "centre's_intrinsic_spin_population": 0.93, "dipole_moment_D": 5.02, "highest_filled_level_eV": -2.48, "orbital_gap_eV": 1.91, "zero_point_energy_kJ_per_mol": 755.3, "entropy_at_298_K_J_per_mol_K": 554, "strongest_harmonic_infrared_bands_[cm⁻¹,km/mol]": [[1148, 290], [1492, 201], [2961, 154], [2995, 436], [3001, 171]], "atoms_Å": "La 0.000 0.000 0.000; O 1.008 1.422 -1.313; C 0.755 1.728 -2.637; C -0.661 1.306 -3.006; N -0.943 -0.055 -2.536; C -0.158 -1.051 -3.255; C -2.363 -0.360 -2.637; H 1.481 1.239 -3.306; H 0.845 2.807 -2.831; H -1.368 1.971 -2.501; H -0.837 1.391 -4.090; H -0.362 -2.039 -2.845; H 0.906 -0.850 -3.132; H -0.394 -1.046 -4.329; H -2.554 -1.361 -2.248; H -2.715 -0.319 -3.677; H -2.939 0.356 -2.047; O 0.411 -2.142 -0.082; C 1.472 -2.854 0.446; C 2.142 -2.046 1.549; N 2.372 -0.662 1.121; C 3.375 -0.580 0.067; C 2.752 0.178 2.248; H 2.207 -3.112 -0.333; H 1.145 -3.810 0.880; H 1.470 -2.006 2.412; H 3.082 -2.516 1.879; H 3.060 -1.167 -0.796; H 4.348 -0.956 0.411; H 3.480 0.456 -0.254; H 3.692 -0.157 2.707; H 2.882 1.209 1.912; H 1.968 0.158 3.007"}}, {"species": "dmae", "name": "2-dimethylaminoethoxyl radical", "formula": "C4H10NO", "smiles": "CN(C)CC[O]", "spin": "doublet", "⟨S²⟩_in_ωB97M-V": 0.758}], "notes_on_the_results": {"doubts": ["Without the double hybrid the functionals' values of the reaction energy still span 60 kJ/mol, and no CCSD(T) decides between them."]}, "run_times": ["search over shapes, conformers and spins, with the learned potential OrbMol-v2, 3 runs (16 to 49 atoms): 62 to 863 s each on 4 vCPUs (AMD EPYC).", "PBE0-D3(BJ) relaxations and vibrations, in the DFT code (49 atoms): 690 s on 32 vCPUs (AMD EPYC).", "single points in four functionals, with PBE0's charges and bond orders, in the DFT code (49 atoms): 398 s on 32 vCPUs (AMD EPYC).", "PBE0-D3(BJ) relaxations and vibrations, in the DFT code (33 atoms): 2,673 s on 16 vCPUs (AMD EPYC).", "single points in four functionals, with PBE0's charges and bond orders, in the DFT code (33 atoms): 1,502 s on 16 vCPUs (AMD EPYC).", "PBE0-D3(BJ) relaxations and vibrations, in the DFT code (16 atoms): 90 s on 4 vCPUs (AMD EPYC).", "single points in four functionals, with PBE0's charges and bond orders, in the DFT code (16 atoms): 119 s on 4 vCPUs (AMD EPYC).", "PBE0 single points without and with spin–orbit coupling, in the DFT code, 2 runs (33 to 49 atoms): 85 to 377 s each on 16 vCPUs (AMD EPYC).", "PBE0 single points without and with spin–orbit coupling, in the DFT code (16 atoms): 62 s on 4 vCPUs (AMD EPYC).", "PBE0-D3(BJ) single points of the two unrelaxed fragments, in the DFT code (33 atoms): 68 s on 16 vCPUs (Intel Xeon)."]}